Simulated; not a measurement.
{"molecule": "CrOCl", "what": "How chlorooxochromium ionises, takes up an electron and breaks into ions, in the gas", "formula": "ClCrO", "about": "Each species is calculated as one molecule in vacuum, in its lowest form found. Molecules are chosen to fill series, and some have never been made.", "series": ["The ions of MOCl, in the gas", "The ions of Cr(O)X, in the gas", "The ions of CrOₙCl, in the gas", "The ions of CrOClₙ, in the gas", "Ions by the loss of O from MOCl, in the gas", "Ions by the loss of O from Cr(O)X, in the gas", "Ions by the loss of O from CrOClₙ, in the gas", "Ions by the loss of Cl from MOCl, in the gas", "Ions by the loss of X from Cr(O)X, in the gas", "Ions by the loss of Cl from CrOₙCl, in the gas", "Ions by the loss of Cl from CrOClₙ, in the gas"], "method": {"program": "PySCF 2.15.1, with density fitting. Our own code converges most of its orbitals, by direct minimisation, moves the atoms, and does some of its sums in a faster order.", "structures": "Relaxed in ωB97X-D3(BJ) and def2-TZVP (def2-SVP on C and H past 12 atoms), with core potentials beyond Kr, and with diffuse s and p functions for an anion. Differences of its forces gave the harmonic vibrations. Hirshfeld's charges and spins rest on spherical, spin-restricted Hartree–Fock atoms in their ground configurations, with fractional fillings.", "search": "A neutral's shapes, conformers and spins were searched with the learned potential OrbMol-v2, and then with DFT. Each ion was relaxed in its likely spins, first in def2-SVP, from the neutral's structure, from forms that the potential proposed and, with up to 8 atoms, from stretched and bent ones. It's the lowest form that any start reached, even if its bonds changed. Other isomers weren't searched for, and may lie lower.", "energies": "Differences of single points on those structures, with all electrons and scalar relativity (X2C), in x2c-TZVPPall with diffuse s, p and d functions (on H, x2c-TZVPall with a diffuse s). Each electronic state is the lowest found in ωB97X-D3(BJ), and the other methods start from it. Open shells are unrestricted, and so is a singlet where that was found to lower it. The main method is ωB97M-V, whose VV10 term is added after convergence, and B2GP-PLYP is a double hybrid. Each species has the spin that is lowest in ωB97M-V, unless all three other functionals put another lower. PBE0, and r²SCAN more so, tend to spread a hole or an extra electron too widely, which makes such ions too stable. An anion counts only if it holds its electron, in ωB97M-V and at its own structure, since the energy of one that doesn't depends on the basis.", "CCSD(T)": "On BHandHLYP's determinant of the same state, in x2c-QZVPPall with diffuse s to f functions (on H, x2c-TZVPPall with diffuse s and p). The empty orbitals are cut to the natural ones with fillings over about 10⁻⁴, and MP2 adds the rest. The valence is correlated, with the outer core of groups 1 to 12 and the filled d shell of groups 13 and 14. It isn't extrapolated to a complete basis.", "shared_terms": "Every method's value includes the same spin–orbit shift, from two-component X2C with Boettger's screening, in a split-valence basis, with 30% exact and 70% non-collinear Slater exchange, whose spin part is scaled where a transition metal's spin would otherwise change. In tests that scaling itself lowered a state by up to 0.14 eV (2% of an ionisation energy), and which states had it isn't recorded. The shift can also miss much of a degenerate level's lowering, which matters most in small radicals of heavy metals. Adiabatic values and thresholds are for 0 K, with the same unscaled zero-point energies. Vertical ones have none. An affinity is positive where the anion lies below the neutral.", "neutrals_whose_search_was_refined_in_PBE0-D3(BJ)_in_dft": ["CrCl", "CrO"]}, "checks_against_measurements": ["On 24 measured vertical ionisation energies of transition metals' compounds (d⁰ and d¹⁰ halides and oxides, metallocenes and two carbonyls), ωB97M-V is off by a mean of 0.22 eV (2.3%), which passes the limit of 5% that was set beforehand, as do its trends. It had no case like this one, so this counts as unchecked.", "On 23 measured adiabatic ionisation energies of transition metals' compounds (small oxides, carbonyls, Cp compounds and three monofluorides), ωB97M-V is off by a mean of 0.22 eV (2.9%), which passes the limit of 5% that was set beforehand, as do its trends. It had no case like this one, so this counts as unchecked.", "On 36 measured adiabatic electron affinities of transition metals' compounds (mostly oxides and carbonyls, with only two halides), ωB97M-V is off by a mean of 0.20 eV (9.8%), which passes the limit of 12% that was set beforehand, as do its trends. It had no case like this one, so this counts as unchecked.", "On 14 measured vertical detachment energies (two thirds of them of metal halides' closed-shell anions), ωB97M-V is off by a mean of 0.13 eV (2.7%), but that is too few to judge. It gave no value for 1 more. Its mean signed error is -2.0%, and its largest is 0.22 eV. Its differences between related molecules are 17% off, and 5 of the 5 that are clearly not zero have the right sign. The other methods' mean errors are PBE0-D3(BJ) 11.1% on 14, r²SCAN-D4 15.0% on 14, B2GP-PLYP-D3(BJ) 5.4% on 14, CCSD(T) 1.2% on 14.", "On 16 measured thresholds of dissociative ionisation (of halomethanes, three hydrides and three carbonyls), ωB97M-V is off by a mean of 0.25 eV (2.1%), which passes the limit of 3% that was set beforehand, as do its trends. It had no case like this one, so this counts as unchecked.", "Vertical affinities and the other thresholds have no check of their own."], "check_of_the_search": "120 of these molecules, of up to 25 atoms, were drawn at random and calculated again from other starts, with twice the search. Of 63 main-group ones, 59 kept their ionisation energies and adiabatic affinity within 0.05 eV (about 0.5% of an ionisation energy), and in 1 a value changed by over 0.2 eV or only one search found the ion. Of 57 with a transition metal, 54 kept their ionisation energies and adiabatic affinity within 0.05 eV (about 0.5% of an ionisation energy), and in none a value changed by over 0.2 eV or only one search found the ion.", "check_in_a_second_code": "Psi4 1.11 repeated ωB97M-V's single points for 56 small molecules drawn at random, from its own first guess and with no search for the electronic state. Of 99 adiabatic ionisation energies and affinities, 88 agree within 0.02 eV (about 0.2% of an ionisation energy, or 1% of an affinity), and 9 differ by over 0.1 eV. In 8 of those Psi4's total energies are the higher, as they would be if it stopped in a higher state. The median difference is 0.3 meV. ", "doubts": ["Some of these results are doubtful; see the notes after them."], "ionisation": {"vertical_ionisation_energy": {"eV": {"ωB97M-V": 9.52, "PBE0-D3(BJ)": 9.47, "r²SCAN-D4": 9.29, "B2GP-PLYP-D3(BJ)": 9.83, "CCSD(T)": 9.43}, "agreement": "They agree on its sign, and span 0.54 eV (6% of ωB97M-V's).", "of_which_eV": {"spin–orbit": 0.0}}, "adiabatic_ionisation_energy": {"eV": {"ωB97M-V": 9.29, "PBE0-D3(BJ)": 9.28, "r²SCAN-D4": 9.16, "B2GP-PLYP-D3(BJ)": 9.14, "CCSD(T)": 9.16}, "agreement": "They agree on its sign, and span 0.15 eV (2% of ωB97M-V's).", "of_which_eV": {"zero-point": 0.02, "spin–orbit": 0.0}}, "the_ion's_relaxation_from_the_neutral's_structure_in_ωB97M-V_eV": -0.25, "the_orbital_that_is_emptied_in_ωB97M-V": {"percent_on": {"Cr 3d": 41, "O 2p": 28, "Cr 4s": 22, "beyond the free atoms' filled and partly filled shells": 6}, "rms_radius_Å": 1.4, "without_that_electron_it_is_a": "triplet"}}, "attachment": {"vertical_electron_affinity": {"eV": {"ωB97M-V": 1.69, "PBE0-D3(BJ)": 1.7, "r²SCAN-D4": 1.62, "B2GP-PLYP-D3(BJ)": 1.96, "CCSD(T)": 1.56}, "agreement": "They agree on its sign, and span 0.40 eV (24% of ωB97M-V's).", "of_which_eV": {"spin–orbit": 0.0}}, "adiabatic_electron_affinity": {"eV": {"ωB97M-V": 1.95, "PBE0-D3(BJ)": 1.93, "r²SCAN-D4": 1.84, "B2GP-PLYP-D3(BJ)": 2.18, "CCSD(T)": 1.8}, "agreement": "They agree on its sign, and span 0.38 eV (19% of ωB97M-V's).", "of_which_eV": {"zero-point": 0.02, "spin–orbit": 0.0}}, "anion's_vertical_detachment_energy": {"eV": {"ωB97M-V": 2.18, "PBE0-D3(BJ)": 2.16, "r²SCAN-D4": 2.06, "B2GP-PLYP-D3(BJ)": 2.2, "CCSD(T)": 2.13}, "agreement": "They agree on its sign, and span 0.14 eV (6% of ωB97M-V's).", "of_which_eV": {"spin–orbit": 0.0}}, "the_ion's_relaxation_from_the_neutral's_structure_in_ωB97M-V_eV": -0.24, "the_extra_electron's_orbital_in_the_relaxed_anion_in_ωB97M-V": {"percent_on": {"Cr 3d": 44, "O 2p": 43, "beyond the free atoms' filled and partly filled shells": 9}, "rms_radius_Å": 1.4, "without_that_electron_it_is_a": "quartet"}}, "breaking": {"a_threshold_is": "The least energy that an electron has to bring, for two parts at rest in their lowest forms. An ion can appear later than that, since no barrier or rate of breaking is calculated, and attachment happens only at the molecule's resonances, which aren't calculated either. A negative threshold means that the step gives out energy. To break a bond into neutrals or an ion pair, an electron usually has to excite the molecule first, which can take several eV more than the energy given. Only the breaks that are listed were calculated, and another, such as one within a ligand or the loss of H2 or HX, may need less.", "breaks": [{"parts": [{"species": "CrCl", "name": "chromium monochloride", "spins": {"CrCl": "sextet", "CrCl⁺": "quintet", "CrCl⁻": "septet"}, "in_ωB97M-V_eV": {"adiabatic ionisation energy": 8.2, "adiabatic electron affinity": 1.04}}, {"species": "O", "name": "oxygen atom", "spins": {"O": "triplet", "O⁺": "quartet", "O⁻": "doublet"}, "in_ωB97M-V_eV": {"adiabatic ionisation energy": 13.79, "adiabatic electron affinity": 1.47}}], "thresholds": [{"bond dissociation energy at 0 K": "CrOCl → CrCl + O", "eV": {"ωB97M-V": 4.64, "PBE0-D3(BJ)": 4.62, "r²SCAN-D4": 5.23, "B2GP-PLYP-D3(BJ)": 4.55, "CCSD(T)": 5.2}, "agreement": "They agree on its sign, and span 0.68 eV (15% of ωB97M-V's).", "of_which_eV": {"zero-point": -0.07, "spin–orbit": 0.0}}, {"dissociative ionisation": "e⁻ + CrOCl → CrCl⁺ + O + 2 e⁻", "eV": {"ωB97M-V": 12.84, "PBE0-D3(BJ)": 12.95, "r²SCAN-D4": 13.69, "B2GP-PLYP-D3(BJ)": 12.8, "CCSD(T)": 13.4}, "agreement": "They agree on its sign, and span 0.89 eV (7% of ωB97M-V's).", "of_which_eV": {"zero-point": -0.07, "spin–orbit": -0.03}, "dissociation_energy_of_CrOCl⁺_into_these_in_ωB97M-V_eV": 3.55}, {"dissociative ionisation": "e⁻ + CrOCl → CrCl + O⁺ + 2 e⁻", "eV": {"ωB97M-V": 18.43, "PBE0-D3(BJ)": 18.45, "r²SCAN-D4": 18.92, "B2GP-PLYP-D3(BJ)": 18.2, "CCSD(T)": 18.7}, "agreement": "They agree on its sign, and span 0.72 eV (4% of ωB97M-V's).", "of_which_eV": {"zero-point": -0.07, "spin–orbit": 0.0}, "dissociation_energy_of_CrOCl⁺_into_these_in_ωB97M-V_eV": 9.14}, {"dissociative attachment": "e⁻ + CrOCl → CrCl⁻ + O", "eV": {"ωB97M-V": 3.6, "PBE0-D3(BJ)": 3.49, "r²SCAN-D4": 4.05, "B2GP-PLYP-D3(BJ)": 3.49, "CCSD(T)": 4.08}, "agreement": "They agree on its sign, and span 0.59 eV (16% of ωB97M-V's).", "of_which_eV": {"zero-point": -0.08, "spin–orbit": 0.0}, "dissociation_energy_of_CrOCl⁻_into_these_in_ωB97M-V_eV": 5.55}, {"dissociative attachment": "e⁻ + CrOCl → CrCl + O⁻", "eV": {"ωB97M-V": 3.17, "PBE0-D3(BJ)": 3.25, "r²SCAN-D4": 3.74, "B2GP-PLYP-D3(BJ)": 3.18, "CCSD(T)": 3.8}, "agreement": "They agree on its sign, and span 0.63 eV (20% of ωB97M-V's).", "of_which_eV": {"zero-point": -0.07, "spin–orbit": 0.0}, "dissociation_energy_of_CrOCl⁻_into_these_in_ωB97M-V_eV": 5.12}, {"ion pair": "e⁻ + CrOCl → CrCl⁺ + O⁻ + e⁻", "eV": {"ωB97M-V": 11.37, "PBE0-D3(BJ)": 11.59, "r²SCAN-D4": 12.2, "B2GP-PLYP-D3(BJ)": 11.42, "CCSD(T)": 12.0}, "agreement": "They agree on its sign, and span 0.83 eV (7% of ωB97M-V's).", "of_which_eV": {"zero-point": -0.07, "spin–orbit": -0.03}}]}, {"parts": [{"species": "CrO", "name": "chromium monoxide", "spins": {"CrO": "quintet", "CrO⁺": "quartet", "CrO⁻": "sextet"}, "in_ωB97M-V_eV": {"adiabatic ionisation energy": 8.01, "adiabatic electron affinity": 1.17}}, {"species": "Cl", "name": "chlorine atom", "spins": {"Cl": "doublet", "Cl⁺": "triplet", "Cl⁻": "singlet"}, "in_ωB97M-V_eV": {"adiabatic ionisation energy": 12.99, "adiabatic electron affinity": 3.59}}], "thresholds": [{"bond dissociation energy at 0 K": "CrOCl → CrO + Cl", "eV": {"ωB97M-V": 4.35, "PBE0-D3(BJ)": 4.25, "r²SCAN-D4": 4.4, "B2GP-PLYP-D3(BJ)": 4.44, "CCSD(T)": 4.5}, "agreement": "They agree on its sign, and span 0.25 eV (6% of ωB97M-V's).", "of_which_eV": {"zero-point": -0.04, "spin–orbit": -0.05}}, {"dissociative ionisation": "e⁻ + CrOCl → CrO⁺ + Cl + 2 e⁻", "eV": {"ωB97M-V": 12.36, "PBE0-D3(BJ)": 12.48, "r²SCAN-D4": 12.82, "B2GP-PLYP-D3(BJ)": 12.66, "CCSD(T)": 12.61}, "agreement": "They agree on its sign, and span 0.46 eV (4% of ωB97M-V's).", "of_which_eV": {"zero-point": -0.04, "spin–orbit": -0.04}, "dissociation_energy_of_CrOCl⁺_into_these_in_ωB97M-V_eV": 3.08}, {"dissociative ionisation": "e⁻ + CrOCl → CrO + Cl⁺ + 2 e⁻", "eV": {"ωB97M-V": 17.34, "PBE0-D3(BJ)": 17.23, "r²SCAN-D4": 17.42, "B2GP-PLYP-D3(BJ)": 17.32, "CCSD(T)": 17.4}, "agreement": "They agree on its sign, and span 0.19 eV (1% of ωB97M-V's).", "of_which_eV": {"zero-point": -0.04, "spin–orbit": -0.03}, "dissociation_energy_of_CrOCl⁺_into_these_in_ωB97M-V_eV": 8.05}, {"dissociative attachment": "e⁻ + CrOCl → CrO⁻ + Cl", "eV": {"ωB97M-V": 3.18, "PBE0-D3(BJ)": 3.1, "r²SCAN-D4": 3.15, "B2GP-PLYP-D3(BJ)": 2.96, "CCSD(T)": 3.35}, "agreement": "They agree on its sign, and span 0.39 eV (12% of ωB97M-V's).", "of_which_eV": {"zero-point": -0.05, "spin–orbit": -0.04}, "dissociation_energy_of_CrOCl⁻_into_these_in_ωB97M-V_eV": 5.13}, {"dissociative attachment": "e⁻ + CrOCl → CrO + Cl⁻", "eV": {"ωB97M-V": 0.76, "PBE0-D3(BJ)": 0.73, "r²SCAN-D4": 0.83, "B2GP-PLYP-D3(BJ)": 0.93, "CCSD(T)": 0.98}, "agreement": "They agree on its sign, and span 0.25 eV (33% of ωB97M-V's).", "of_which_eV": {"zero-point": -0.04, "spin–orbit": -0.01}, "dissociation_energy_of_CrOCl⁻_into_these_in_ωB97M-V_eV": 2.71}, {"ion pair": "e⁻ + CrOCl → CrO⁺ + Cl⁻ + e⁻", "eV": {"ωB97M-V": 8.78, "PBE0-D3(BJ)": 8.96, "r²SCAN-D4": 9.25, "B2GP-PLYP-D3(BJ)": 9.15, "CCSD(T)": 9.09}, "agreement": "They agree on its sign, and span 0.47 eV (5% of ωB97M-V's).", "of_which_eV": {"zero-point": -0.04, "spin–orbit": 0.0}}]}], "notes": ["In ωB97M-V the lowest dissociative ionisation here is e⁻ + CrOCl → CrO⁺ + Cl + 2 e⁻, at 12.36 eV. It's the lowest in the other methods too.", "In ωB97M-V the lowest dissociative attachment here is e⁻ + CrOCl → CrO + Cl⁻, at 0.76 eV. It's the lowest in the other methods too."]}, "structures": [{"species": "CrOCl", "spin": "quartet", "⟨S²⟩_in_ωB97M-V": 3.86, "spins_relaxed": ["doublet", "quartet"], "starts_relaxed": {"by the learned potential": 14, "by DFT": 10}, "in_ωB97X-D3(BJ)": {"parts": [{"part": "Cr", "count": 1, "Hirshfeld_charge_e": 0.65, "Hirshfeld_spin": 3.17}, {"part": "O", "count": 1, "distances_Å": {"Cr–O": 1.572}, "Hirshfeld_charge_e": -0.37, "Hirshfeld_spin": -0.2}, {"part": "Cl", "count": 1, "distances_Å": {"Cr–Cl": 2.17}, "Hirshfeld_charge_e": -0.28, "Hirshfeld_spin": 0.03}], "angles_degrees": {"Cl–Cr–O": [138]}, "zero_point_energy_eV": 0.099, "harmonic_wavenumbers_cm⁻¹": "139 431 1019", "atoms_Å": "Cr 0.000 0.000 0.000; O -0.518 -1.483 -0.047; Cl 1.640 1.121 0.873"}}, {"species": "CrOCl⁺", "spin": "triplet", "⟨S²⟩_in_ωB97M-V": 2.1, "spins_relaxed": ["singlet", "triplet", "quintet"], "electronic_energies_of_other_low_spins_over_this_one_eV": {"singlet": {"ωB97M-V": 0.51, "PBE0-D3(BJ)": 0.45, "r²SCAN-D4": 0.26, "B2GP-PLYP-D3(BJ)": -0.48, "note": "This is a mixture of spins (⟨S²⟩ is 1.00 in ωB97M-V), so the pure singlet's gap may differ much. It's probably about twice as large."}}, "starts_relaxed": {"by the learned potential": 44, "by DFT": 17}, "in_ωB97X-D3(BJ)": {"parts": [{"part": "Cr", "count": 1, "Hirshfeld_charge_e": 1.12, "Hirshfeld_spin": 2.26}, {"part": "O", "count": 1, "distances_Å": {"Cr–O": 1.499}, "Hirshfeld_charge_e": -0.11, "Hirshfeld_spin": -0.32}, {"part": "Cl", "count": 1, "distances_Å": {"Cr–Cl": 2.071}, "Hirshfeld_charge_e": -0.02, "Hirshfeld_spin": 0.06}], "angles_degrees": {"Cl–Cr–O": [126]}, "zero_point_energy_eV": 0.117, "harmonic_wavenumbers_cm⁻¹": "174 534 1173", "atoms_Å": "Cr 0.000 0.000 0.000; O -0.272 -1.472 0.074; Cl 1.648 0.971 0.794"}}, {"species": "CrOCl⁻", "spin": "quintet", "⟨S²⟩_in_ωB97M-V": 6.07, "spins_relaxed": ["singlet", "triplet", "quintet"], "starts_relaxed": {"by the learned potential": 60, "by DFT": 18}, "in_ωB97X-D3(BJ)": {"parts": [{"part": "Cr", "count": 1, "Hirshfeld_charge_e": 0.12, "Hirshfeld_spin": 3.98}, {"part": "O", "count": 1, "distances_Å": {"Cr–O": 1.653}, "Hirshfeld_charge_e": -0.63, "Hirshfeld_spin": -0.06}, {"part": "Cl", "count": 1, "distances_Å": {"Cr–Cl": 2.313}, "Hirshfeld_charge_e": -0.49, "Hirshfeld_spin": 0.08}], "angles_degrees": {"Cl–Cr–O": [141]}, "zero_point_energy_eV": 0.082, "harmonic_wavenumbers_cm⁻¹": "119 329 873", "atoms_Å": "Cr 0.000 0.000 0.000; O -0.729 -1.469 -0.208; Cl 1.849 0.947 1.015"}}], "notes_on_the_results": {"doubts": ["ωB97M-V is 0.63 eV from CCSD(T) for e⁻ + CrOCl → CrCl⁺ + O⁻ + e⁻ (and over 0.35 eV for 4 more thresholds), so the main value is unsure.", "CCSD(T) is unsure, since its triples move it by 1.00 eV for e⁻ + CrOCl → CrCl + O⁺ + 2 e⁻ (and over 0.6 eV for 5 more thresholds).", "In the reference determinant of B2GP-PLYP-D3(BJ), CrOCl is a mixture of spins (⟨S²⟩ is 4.22, against 3.75 for a pure quartet), which makes B2GP-PLYP-D3(BJ) less sure.", "The methods disagree on the spin of CrOCl⁺: the singlet is lower in B2GP-PLYP-D3(BJ), by up to 0.48 eV. The relaxed CrOCl⁺ is taken as the triplet in every method.", "In the reference determinant of CCSD(T), CrOCl⁺ is a mixture of spins (⟨S²⟩ is 2.25, against 2.00 for a pure triplet), which makes CCSD(T) and B2GP-PLYP-D3(BJ) less sure.", "The quintet of CrCl⁻ lies too close to its septet to be sure of its spin.", "In the reference determinant of B2GP-PLYP-D3(BJ), CrO is a mixture of spins (⟨S²⟩ is 6.56, against 6.00 for a pure quintet), which makes B2GP-PLYP-D3(BJ) less sure.", "In the reference determinant of CCSD(T), CrO⁺ is a mixture of spins (⟨S²⟩ is 4.21, against 3.75 for a pure quartet), which makes CCSD(T) and B2GP-PLYP-D3(BJ) less sure.", "The methods disagree on the spin of CrO⁻: the quartet is lower in ωB97M-V, by up to 0.02 eV. The relaxed CrO⁻ is taken as the sextet in every method.", "In ωB97M-V, CrOCl⁺ at the neutral's structure is a mixture of spins (⟨S²⟩ is 2.22, against 2.00 for a pure triplet), and no energy is corrected for that.", "In the reference determinant of CCSD(T), CrOCl at the anion's structure is a mixture of spins (⟨S²⟩ is 4.31, against 3.75 for a pure quartet), which makes CCSD(T) and B2GP-PLYP-D3(BJ) less sure."]}, "run_times": ["search over shapes, conformers and spins, with the learned potential OrbMol-v2 (3 atoms): 12 s on 4 vCPUs (AMD EPYC).", "ωB97X-D3(BJ) relaxations of a neutral species, with its vibrations, and its single points in four functionals and with spin–orbit coupling, and its ions at that structure, its Hartree–Fock orbitals and its dipole in small fields, in PySCF, 5 runs (1 to 3 atoms): 20 to 444 s each on 4 vCPUs (AMD EPYC).", "CCSD(T) in a quadruple-zeta basis, in PySCF, 9 runs (2 to 3 atoms): 36 to 411 s each on 8 vCPUs (AMD EPYC).", "search over the ions' shapes, conformers and spins, with the learned potential OrbMol-v2 (3 atoms): 23 s on 4 vCPUs (AMD EPYC).", "ωB97X-D3(BJ) relaxations of a cation, with its vibrations, and its single points in four functionals and with spin–orbit coupling, in PySCF, 5 runs (1 to 3 atoms): 7 to 319 s each on 4 vCPUs (AMD EPYC).", "ωB97X-D3(BJ) relaxations of an anion, with its vibrations, and its single points in four functionals and with spin–orbit coupling, in PySCF, 5 runs (1 to 3 atoms): 10 to 397 s each on 4 vCPUs (AMD EPYC).", "CCSD(T) in a quadruple-zeta basis, in PySCF, 9 runs (1 to 2 atoms): 5 to 129 s each on 4 vCPUs (AMD EPYC, Intel Xeon)."]}